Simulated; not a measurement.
{"fragment": "Ru(MeCp)2", "formula": "RuC12H14", "abbreviations": {"MeCp": "methylcyclopentadienyl, C6H7"}, "face": "Ru(0001)", "about": "Part of a network of reactions for the thermal atomic layer deposition of Ru on itself. The slab was cut from the crystal at rev-vdW-DF2's lattice (a = 2.711, c = 4.276 Å), and is 6.4 Å thick, with its lowest 50% of atoms held. In rev-vdW-DF2's tests of this slab with Cl, CO and an adatom, a finer k-mesh than the energies' moved an energy of adsorption by up to 0.01 eV (0.5%), a wider cell (where the site was the same) by 0.01 eV (0.6%), and more held layers by 0.07 eV (3.3%), where the percentages are of those energies' mean size.", "method": "Plane-wave PAW DFT. rev-vdW-DF2 made the structures and vibrations, from starts that learned potentials proposed, and r²SCAN+rVV10, optB88-vdW and RPBE are single points on those structures. optB88-vdW is close kin to rev-vdW-DF2, so their agreement shows little, and RPBE has no dispersion, so it binds large fragments too weakly. A star marks what is adsorbed. Each fragment is alone in its cell on a clean face, where a film that grows is crowded and rough. Energies are electronic, with no zero-point energy unless they say so. The slab is Ru100, with its lowest 50 atoms held, in a cell of 1.59 nm² by 27.5 Å, with a dipole correction. Its k-mesh is 2×2 shifted for structures and 3×3 shifted for energies, which are extrapolated from a Gaussian smearing of 0.2 eV. Each energy had a search for lower electronic states. rev-vdW-DF2's also tested for a magnet, and the other methods have spin only where it found one. Free molecules and solids were relaxed in rev-vdW-DF2 too, in cells and meshes of their own, and each method has one cutoff for them and the slab. Atoms count as bonded within 1.22 times the sum of their covalent radii plus 0.1 Å, and hollows of different stacking aren't told apart. Wavenumbers are with the slab held still, so by the reduced mass the stretch of a bond to one of its atoms is too low, by up to about half where that atom is much the lighter.", "search": "The learned potential PET-MAD relaxed 112 starts, which were made by bringing the free molecule down onto the face, so a form that lies behind a barrier isn't among them. It then tried 96 changes to the lowest. Another learned potential relaxed 144 more starts. DFT relaxed 4 of the proposed structures. Its metal stayed off the slab. ", "known_errors": ["Against 9 binding energies of H, O and small molecules on Ru, Rh and Ir, derived from measurements, the mean absolute error was 0.33 eV (29% of the mean size) in rev-vdW-DF2, 0.49 (43%) in r²SCAN+rVV10, 0.33 (29%) in optB88-vdW and 0.29 (25%) in RPBE. In rev-vdW-DF2, all of them were too strong. RPBE's error is mostly that of NH₃ and two alkanes, which it binds too weakly or not at all. In rev-vdW-DF2, 7 differences between them of over 0.2 eV (0.61 on average) were 25% off, and 100% had the right sign. So rev-vdW-DF2 missed our pass mark (0.2 eV and 25%, with differences under 50% off and 85% right in sign). Trends between faces are barely tested. No measured case had a halogen, a precursor or a large ligand, or was on Mo or a compound.", "In all 26 whole reactions that were checked against tabulated enthalpies (of metal halides, carbonyls and RuO₄), all four methods put the way from the gaseous precursor to the film too far uphill, by a mean 1.6 to 1.9 eV a molecule (47% to 57% of the mean size). Their spread doesn't show this error, and how it's shared among the steps is unknown.", "A random 75 early fragments were searched again, about three times as hard and from another seed. In rev-vdW-DF2 that found a state over 0.1 eV lower (3% of a mean formation energy) in 6 of them, by at most 0.8 eV. The larger ones among them had had about 50 to 65 starts on PET-MAD, where later ones have 112."], "adsorption_energy_eV": {"reaction": "Ru(MeCp)2(g) → Ru(MeCp)2*", "rev-vdW-DF2": -1.3, "r²SCAN+rVV10": -1.64, "optB88-vdW": -1.27, "RPBE": 0.49, "range": "2.13 eV, 181% of their mean size (0.37 eV without RPBE)", "signs": "differ, but only by RPBE's"}, "formation_energy_eV": {"reaction": "Ru(solid) + 12 CH4(g) → Ru(MeCp)2* + 17 H2(g)", "rev-vdW-DF2": 11.58, "r²SCAN+rVV10": 12.8, "optB88-vdW": 11.61, "RPBE": 14.81, "range": "3.23 eV, 25% of their mean size (1.22 eV without RPBE)", "signs": "agree"}, "desorption": {"about": "Whole, by detailed balance with an ideal gas, assuming that every collision sticks with no barrier, on 15 sites a nm². It may react sooner. The adsorbate's atoms vibrate harmonically on a rigid slab, with imaginary modes and those under 50 cm⁻¹ raised to that, which understates the entropy of what is loosely bound.", "°C": [200, 300, 400], "rev-vdW-DF2_zero_point_change_on_adsorbing_eV": -0.08, "free_energy_of_adsorption_at_10_Pa_eV": {"rev-vdW-DF2": [-0.01, 0.26, 0.52], "r²SCAN+rVV10": [-0.36, -0.09, 0.18], "optB88-vdW": [0.02, 0.29, 0.55]}, "log10_rate_constant_per_s": {"rev-vdW-DF2": [3.5, 5.9, 7.5], "r²SCAN+rVV10": [-0.1, 2.9, 5.0], "optB88-vdW": [3.9, 6.2, 7.8], "range": [4.0, 3.3, 2.8]}, "unbound_at_this_structure_or_too_weakly_bound_for_a_rate_in": ["RPBE"]}, "in_rev-vdW-DF2": {"bonded": "C to 1 Ru (×2); C to 2 Ru; H to 1 Ru", "bonds_to_the_slab_Å": {"C22–Ru(s)": [2.38], "C24–Ru(s)": [2.31, 2.53], "H25–Ru(s)": [1.93], "C26–Ru(s)": [2.39]}, "own_bonds_Å": {"Ru1–C6": 2.2, "C2–C6": 1.5, "Ru1–C7": 2.18, "C6–C7": 1.44, "Ru1–C9": 2.17, "C7–C9": 1.43, "Ru1–C11": 2.17, "C9–C11": 1.44, "Ru1–C13": 2.18, "C6–C13": 1.44, "C11–C13": 1.43, "Ru1–C19": 2.21, "C15–C19": 1.49, "Ru1–C20": 2.2, "C19–C20": 1.43, "Ru1–C22": 2.19, "C20–C22": 1.44, "Ru1–C24": 2.22, "C22–C24": 1.49, "C24–H25": 1.16, "Ru1–C26": 2.19, "C19–C26": 1.45, "C24–C26": 1.49}, "bader_charge_e": 0.03, "bader_charges_e": {"Ru1": 0.64, "C2": 0.04, "C6": -0.07, "C7": -0.1, "C9": -0.1, "C11": -0.1, "C13": -0.1, "C15": 0.04, "C19": -0.07, "C20": -0.1, "C22": -0.21, "C24": -0.27, "C26": -0.21}, "work_function_eV": {"clean": 5.29, "with_it": 4.01}, "d_band_centre_of_the_bonded_atoms_when_clean_eV": -1.46, "largest_move_of_a_slab_atom_Å": 0.06, "wavenumbers_cm-1": "28 36 41 55 60 97 105 124 159 165 177 196 249 307 317 343 379 401 410 429 440 527 546 578 593 601 615 716 737 768 805 812 817 831 833 854 876 888 907 912 960 967 1005 1011 1014 1016 1028 1042 1098 1110 1162 1216 1221 1224 1285 1313 1329 1357 1359 1371 1375 1420 1426 1427 1441 1442 1457 2333 2877 2931 2982 2986 3007 3027 3073 3074 3124 3129 3130 3138 3149", "structure_Å": "Ru1 0.00 0.00 4.11; C2 0.11 -3.30 4.23; H3 -0.75 -3.42 3.56; H4 1.02 -3.35 3.62; H5 0.12 -4.16 4.92; C6 0.04 -2.02 5.00; C7 -1.16 -1.33 5.40; H8 -2.17 -1.65 5.17; C9 -0.79 -0.15 6.13; H10 -1.47 0.57 6.57; C11 0.64 -0.10 6.18; H12 1.24 0.67 6.67; C13 1.15 -1.24 5.48; H14 2.20 -1.49 5.33; C15 1.70 2.85 3.64; H16 1.21 3.42 4.45; H17 1.97 3.56 2.84; H18 2.63 2.41 4.02; C19 0.78 1.80 3.10; C20 -0.65 1.83 3.08; H21 -1.27 2.62 3.51; C22 -1.15 0.68 2.38; H23 -2.19 0.33 2.40; C24 0.01 -0.11 1.89; H25 -0.02 -1.27 1.94; C26 1.21 0.62 2.39; H27 2.22 0.21 2.42; Ru(s) -1.38 0.90 0.02; Ru(s) 1.37 0.90 0.02; Ru(s) -0.01 -1.47 0.02"}, "run_times": ["a search for a fragment's poses with the learned potential PET-MAD (127 atoms): 1,724 s on 16 vCPUs (Intel Xeon).", "relaxations with a learned potential, and not DFT (127 atoms): 36 s on one shared H100.", "rev-vdW-DF2 relaxation of a slab, 5 runs (100 to 127 atoms): 82 to 2,431 s each on 16 vCPUs (AMD EPYC, Intel Xeon).", "rev-vdW-DF2 single point on a slab, with a search for lower electronic states, 3 runs (100 to 127 atoms): 43 to 1,062 s each on 16 vCPUs (AMD EPYC).", "r²SCAN+rVV10 single point on a slab, with a search for lower electronic states, 2 runs (100 to 127 atoms): 330 to 376 s each on 16 vCPUs (AMD EPYC).", "optB88-vdW single point on a slab, with a search for lower electronic states, 2 runs (100 to 127 atoms): 94 to 137 s each on 16 vCPUs (AMD EPYC).", "RPBE single point on a slab, with a search for lower electronic states, 2 runs (100 to 127 atoms): 73 to 124 s each on 16 vCPUs (AMD EPYC).", "rev-vdW-DF2 force constants of an adsorbate by finite differences in the DFT code, 5 runs (127 atoms): 995 to 6,358 s each on 16 vCPUs (AMD EPYC, Intel Xeon)."]}